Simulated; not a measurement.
{"formula": "Ag2Ga2Al3", "space_group": "P-1", "property": "Bader charges", "method": {"name": "r²SCAN, with Bader's analysis of the density", "program": "our DFT code", "known_error": "In our tests on over 100 crystals, our DFT code's and VASP's mean charges of an element differed by 0.01 e in the median, and by about 0.3 e at most, in perchlorates, where our DFT code's match a calculation with all the electrons."}, "notes": ["Sites are numbered by element in the order of the structure's list, and are given only where an element's atoms differ by 0.05 e or more.", "A Bader charge is not an oxidation state: in a salt it's usually smaller, and in an alloy it also counts how the atoms share the space.", "Our own script averages the atoms' charges, and gives any maximum of the density on a bond between two like atoms of a non-metal or metalloid to those atoms.", "Electrons between the atoms, as in an electride, count as an atom's unless the density has a maximum there.", "The remaining notes are on the crystal's structure and ground state.", "The crystal's structure is within 0.1 Å of space group C2/m."], "values": {"mean_charges_e": {"Ag": -0.64, "Ga": -0.19, "Al": 0.56}, "charges_of_unlike_sites_e": {"Al1": 0.49, "Al2": 0.59}, "mean_basin_volumes_Å3": {"Ag": 20.0, "Ga": 17.7, "Al": 13.9}}, "structure": {"cell": {"a": 4.057, "b": 4.944, "c": 6.423, "alpha": 96.51, "beta": 90.5, "gamma": 113.75}, "sites": [["Ag", "2i", 0.43, 0.8563, 0.2752], ["Ga", "2i", 0.1449, 0.2883, 0.4235], ["Al", "1a", 0, 0, 0], ["Al", "2i", 0.2833, 0.5682, 0.857]], "relaxed_in": "r²SCAN", "starting_structure": "a calculated one from the Alexandria database"}, "ground_state": {"method": "r²SCAN", "program": "our DFT code", "energy_above_hull_meV_per_atom": 100, "magnetic_order": "none"}, "run_times": {"this_property": ["Our DFT code, r²SCAN single point with Bader charges (7 atoms, 840 k-points): 17 s on 16 vCPUs (AMD EPYC)."]}}